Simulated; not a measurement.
{"series": "desorption of a radical, as the crystal changes (reaction: Cl* → Cl(g); face: (001)-2×4 with mixed dimers; cover of the other sites: none; other atom's group: nothing)", "what_changes": "the crystal", "about": "These values are gathered from the members' own records, and the series may have further members that aren't given here. A pair of members is compared in the methods that have both. The methods disagree on it if two put it in opposite orders, each by more than any stated margin, and it's otherwise too close to tell if one is within that margin. Signs are counted likewise. A percentage is null where the mean size is within the margin. Agreement between methods doesn't show that they're right.", "quantities": [{"quantity": "the desorption energy, in eV", "methods_and_checks": ["Plane-wave PAW DFT on slabs in the DFT code, with no zero-point terms. A learned potential proposed the structures, r²SCAN+rVV10 converged them, and any other method is a single point on those. Too few measurements were found to check this sort of step. Against the measured barrier to methyl's desorption from GaAs(001), whose face and coverage needn't be ours, r²SCAN+rVV10 was 0.37 eV too low (19% of its size). On the same structures the error was 0.26 eV (13%) in HSE06-D3(BJ), 0.36 eV (18%) in rev-vdW-DF2, 0.74 eV (38%) in RPBE. RPBE has no dispersion term, so can put a state that dispersion binds, as it does a large adsorbed molecule, far too high. The methods' agreement is therefore also counted without it."], "members": [{"member": "GaP, at a surface Ga atom", "r²SCAN+rVV10": 2.8, "HSE06-D3(BJ)": 2.74, "rev-vdW-DF2": 2.73, "RPBE": 2.51}, {"member": "InP, at a surface In atom", "r²SCAN+rVV10": 2.81, "HSE06-D3(BJ)": 2.7, "rev-vdW-DF2": 2.78, "RPBE": 2.63}], "agreement": {"margin": 0.03, "all methods but RPBE": {"on_each_member's_sign": {"agree": 2, "disagree": 0}, "on_each_pair's_order": {"agree": 0, "disagree": 1}}, "all methods": {"on_each_member's_sign": {"agree": 2, "disagree": 0}, "on_each_pair's_order": {"agree": 0, "disagree": 1}}, "HSE06-D3(BJ) against r²SCAN+rVV10": {"on_each_member's_sign": {"agree": 2, "disagree": 0}, "on_each_pair's_order": {"agree": 0, "disagree": 0, "too_close_to_tell": 1}, "mean_difference": -0.085, "mean_absolute_difference_as_percent_of_the_mean_size": 3.0, "mean_absolute_difference_in_changes_between_members_as_percent_of_their_mean_size": null}, "rev-vdW-DF2 against r²SCAN+rVV10": {"on_each_member's_sign": {"agree": 2, "disagree": 0}, "on_each_pair's_order": {"agree": 0, "disagree": 0, "too_close_to_tell": 1}, "mean_difference": -0.05, "mean_absolute_difference_as_percent_of_the_mean_size": 1.8, "mean_absolute_difference_in_changes_between_members_as_percent_of_their_mean_size": null}, "RPBE against r²SCAN+rVV10": {"on_each_member's_sign": {"agree": 2, "disagree": 0}, "on_each_pair's_order": {"agree": 0, "disagree": 0, "too_close_to_tell": 1}, "mean_difference": -0.235, "mean_absolute_difference_as_percent_of_the_mean_size": 8.4, "mean_absolute_difference_in_changes_between_members_as_percent_of_their_mean_size": null}}}]}